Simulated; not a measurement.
{"formula": "CrNi12Zn3", "space_group": "P4/mmm", "property": "electric field gradients and quadrupole couplings", "method": {"name": "r²SCAN", "program": "our DFT code", "known_error": "In our tests on 74 crystals, none a known magnet or with a U, 83 quadrupole couplings lay typically 10% from the measured ones, but small ones can be far off, and in four salts with nearly degenerate d orbitals Fe's Mössbauer splittings were mostly 1.6 to 3 times too large."}, "notes": ["The gradients are for atoms at rest. Vzz is the tensor's principal value of largest size. A coupling is the size of eQVzz/h, for the isotope's tabulated quadrupole moment Q (Stone, IAEA, INDC(NDS)-0833, 2021). A site's number counts its element's sites in the structure's order.", "The gradients are those of the magnetic state, whose order, uneven filling of the orbitals or slight distortion can give a site a gradient or an asymmetry that the structure's symmetry forbids. Where it makes a site's atoms differ, the largest is given. An NQR line leaves out the hyperfine field of that order, which would split it.", "The remaining notes are on the crystal's structure and ground state.", "r²SCAN puts the magnetic metals Cr, Fe and Co too low in energy beside many of their compounds, so one that has been made can seem unstable, most of all where that element is among its competing phases.", "r²SCAN can give a metal moments that are too large, or that the real one lacks, and can choose the wrong order."], "caution": "Some of these results are doubtful; see the notes after them.", "structure": {"cell": {"a": 3.524, "c": 14.147}, "sites": [["Cr", "1a", 0, 0, 0], ["Ni", "1c", 0.5, 0.5, 0], ["Ni", "1d", 0.5, 0.5, 0.5], ["Ni", "2h", 0.5, 0.5, 0.2491], ["Ni", "4i", 0, 0.5, 0.1234], ["Ni", "4i", 0, 0.5, 0.3744], ["Zn", "1b", 0, 0, 0.5], ["Zn", "2g", 0, 0, 0.2503]], "relaxed_in": "r²SCAN", "starting_structure": "a calculated one from the Alexandria database"}, "values": {"sites": {"Cr": {"Vzz_1e21_V_per_m2": 0.34, "asymmetry": 0.0, "isotope": "53Cr", "quadrupole_coupling_size_MHz": 1.22, "highest_NQR_line_MHz": 0.609}, "Ni1": {"Vzz_1e21_V_per_m2": -3.22, "asymmetry": 0.0, "isotope": "61Ni", "quadrupole_coupling_size_MHz": 12.6, "highest_NQR_line_MHz": 6.3}, "Ni2": {"Vzz_1e21_V_per_m2": -0.65, "asymmetry": 0.0, "isotope": "61Ni", "quadrupole_coupling_size_MHz": 2.56, "highest_NQR_line_MHz": 1.28}, "Ni3": {"Vzz_1e21_V_per_m2": 0.62, "asymmetry": 0.0, "isotope": "61Ni", "quadrupole_coupling_size_MHz": 2.41, "highest_NQR_line_MHz": 1.2}, "Ni4": {"Vzz_1e21_V_per_m2": -1.63, "asymmetry": 0.65, "isotope": "61Ni", "quadrupole_coupling_size_MHz": 6.38, "highest_NQR_line_MHz": 3.41}, "Ni5": {"Vzz_1e21_V_per_m2": 0.1, "asymmetry": 0.88, "isotope": "61Ni", "quadrupole_coupling_size_MHz": 0.4, "highest_NQR_line_MHz": 0.225}, "Zn1": {"Vzz_1e21_V_per_m2": -0.08, "asymmetry": 0.0, "Vzz_axis": "along c", "isotope": "67Zn", "quadrupole_coupling_size_MHz": 0.242, "highest_NQR_line_MHz": 0.073}, "Zn2": {"Vzz_1e21_V_per_m2": 0.18, "asymmetry": 0.0, "Vzz_axis": "along c", "isotope": "67Zn", "quadrupole_coupling_size_MHz": 0.544, "highest_NQR_line_MHz": 0.163}}}, "ground_state": {"method": "r²SCAN", "program": "our DFT code", "energy_above_hull_meV_per_atom": 11, "magnetic_order": "ferrimagnetic"}, "notes_on_the_results": {"notes": ["The gradient at Ni1, Ni2, Ni3, Ni4 and Ni5 is less sure than the known error says. In our repeats of gradients over 0.3 × 10²¹ V/m² that passed our other checks, our DFT code's and VASP's sizes differed by over a quarter at 17 of 48 sites of Ni and 12 of 44 of Ir, against 4% of all others.", "At Cr, Ni1, Ni2, Ni3, Ni4 and Ni5, a coarser mesh of k-points may change the gradient by up to a quarter, or by 0.04 × 10²¹ V/m² where it is small.", "Where the asymmetry is near 1, Vzz's sign and axis say little."]}, "run_times": {"this_property": ["Our DFT code, r²SCAN single point with electric field gradients, 2 runs (16 atoms, spin-polarised): 65 s (512 k-points) and 73 s (1,014 k-points) on 16 vCPUs."]}}